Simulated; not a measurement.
{"formula": "AgZr(BO3)2", "space_group": "C2/c", "property": "magnetic ground state among collinear orders", "method": {"name": "r²SCAN", "program": "dft", "known_error": "On insulators without a U in our tests, it told rightly whether a magnet has a net moment or is an antiferromagnet in 124 of 135, missed measured ordered moments by 0.4 μB on average, and gave an order to 9 of 22 that really have none. Its competing phases and elements may have used any of our builds. Put on one zero, their energies agreed within 0.13 meV per atom in nine of ten, but about one magnetic run in fifty ended in another state."}, "notes": ["The moments are spins alone, and a site's is that within a sphere whose radius is about 0.4 of its atom's shortest bond.", "A label such as O2 counts that element's sites, in the structure's order."], "caution": "Some of these results are doubtful; see the notes after them.", "values": {"magnetic_order": "antiferromagnetic", "kind_of_order_is_decided_in_this_method": true, "net_moment_μB_per_formula_unit": 0.0, "site_moments_μB": {"Ag": [0.39, -0.39], "O2": [0.08, -0.08]}, "list_of_orders": [{"order": "the ground state's order (spins opposed in all of the Ag–Ag pairs at 3.73 Å, none at 5.08 Å and all at 6.13 Å)", "energy_meV_per_magnetic_atom": -22}, {"order": "spins opposed in all of the Ag–Ag pairs at 3.73 Å, half at 5.08 Å and half at 6.13 Å", "energy_meV_per_magnetic_atom": -21}, {"order": "spins opposed in all of the Ag–Ag pairs at 3.73 Å, all at 5.08 Å and none at 6.13 Å", "energy_meV_per_magnetic_atom": -21}, {"order": "spins opposed in half of the Ag–Ag pairs at 3.73 Å, none at 5.08 Å and half at 6.13 Å", "energy_meV_per_magnetic_atom": -11.5}, {"order": "parallel spins", "energy_meV_per_magnetic_atom": 0}]}, "structure": {"cell": {"a": 7.271, "b": 9.867, "c": 6.544, "beta": 109.5}, "sites": [["Ag", "4e", 0, 0.0907, 0.25], ["Zr", "4e", 0, 0.5671, 0.25], ["B", "8f", 0.2429, 0.3398, 0.2551], ["O", "8f", 0.0884, 0.3972, 0.0919], ["O", "8f", 0.1759, 0.0673, 0.5843], ["O", "8f", 0.2091, 0.2919, 0.7543]], "relaxed_in": "r²SCAN", "starting_structure": "a calculated one from the Alexandria database"}, "ground_state": {"method": "r²SCAN", "program": "dft", "energy_above_hull_meV_per_atom": 94}, "notes_on_the_results": {"notes": ["By their coarse meshes of k-points, the list's energies can be several meV off.", "Spins are opposed in all of the Ag–Ag pairs at 3.73 Å and in none at 5.09 Å. The spins form alternating (1 0 −1) layers, 2.8 Å apart.", "This is the lowest state found from 11 collinear starts. The list's distances and energies, per Ag, are from rougher runs with fewer k-points, on the structure relaxed from parallel spins. With the two compared states relaxed and with the full k-points, this state lies 23 meV per Ag below parallel spins. The list leaves out further states, from −10.7 up.", "Without a U, the gap in r²SCAN of a compound with moments on an open d shell can be several times too narrow."]}}